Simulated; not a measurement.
{"formula": "Y3FePd12", "space_group": "P4/mmm", "property": "relaxed structure and formation energy", "method": {"name": "r²SCAN", "program": "dft", "known_error": "On magnetic metals in our tests, it missed measured formation enthalpies by 0.08 eV per atom and volumes by 2% on average. Its competing phases and elements may have used any of our builds. Put on one zero, their energies agreed within 0.13 meV per atom in nine of ten, but about one magnetic run in fifty ended in another state."}, "notes": ["A learned potential took the relaxation's first steps, and DFT finished it. No distortion of lower symmetry was looked for, except any that an order of spins or orbitals brings, so the crystal may be unstable against one.", "The hull is built from a list of measured and predicted phases of these elements, in the same method. Most of those were relaxed by a learned potential and then loosely by DFT, which in a few left the potential's cell as it was.", "In our tests the cohesive energies of 22 transition metals missed by 0.4 eV per atom on average, and a compound carries its elements' errors in proportion.", "The states at the Fermi level are averaged over about 0.1 eV.", "A label such as Y1 counts that element's sites, in the structure's order.", "Our list of phases has no other structure of this formula, so none was compared.", "r²SCAN puts the magnetic metals Cr, Fe and Co too low in energy beside many of their compounds, so one that has been made can seem unstable, most of all where that element is among its competing phases. In our tests, the formation energies of CoSb, Co₂P, Zr₂Co, HfCo₂, FeGe, FeSi and Cr₃Si lay about 0.1 to 0.2 eV per atom above measured ones, but those of Pt's alloys with Cr or Fe (CrPt₃, FePt, FePt₃ and Fe₃Pt) lay about as far below.", "r²SCAN can give a metal moments that are too large, or that the real one lacks, and can choose the wrong order."], "caution": "Some of these results are doubtful; see the notes after them.", "values": {"formation_energy_eV_per_atom": -0.683, "energy_above_hull_meV_per_atom": 19, "cohesive_energy_eV_per_atom": 4.82, "band_gap_eV": 0.0, "states_at_fermi_level_per_eV_per_atom": 0.49, "unenhanced_sommerfeld_coefficient_mJ_per_K2_per_mol_of_atoms": 1.15, "density_g_per_cm3": 10.07, "volume_Å3_per_atom": 16.49, "magnetic_order": "antiferromagnetic", "kind_of_order_is_decided_in_this_method": false, "net_moment_μB_per_formula_unit": 0.0, "dimensions_of_bonding": 3, "is_polar": false, "nearest_neighbours_Å": {"Fe–Pd": 2.7, "Pd–Pd": 2.7, "Y–Pd": 2.87}, "neighbours": {"Y1 and Y2": "12 Pd at 2.87 to 2.92 Å [cuboctahedron]", "Fe": "12 Pd (8 at 2.70 and 4 at 2.87 Å) [cuboctahedron]", "Pd1 and Pd3": "4 Y at 2.87 Å and 8 Pd at 2.90 to 2.91 Å [cuboctahedron]", "Pd2": "8 Pd at 2.70 Å and 4 Fe at 2.87 Å [cuboctahedron]", "Pd4": "8 Pd (4 at 2.87 and 4 at 2.90 Å) and 4 Y (2 at 2.89 and 2 at 2.90 Å) [cuboctahedron]", "Pd5": "2 Fe at 2.70 Å, 8 Pd (2 at 2.70, 4 at 2.87 and 2 at 2.91 Å) and 2 Y at 2.92 Å [cuboctahedron]"}, "shortest_distances_of_other_pairs_Å": {"Y–Fe": 3.88}, "lowest_mixture_of_other_formulas": [{"formula": "YPd3", "space_group": "Pm-3m", "share_of_atoms": 0.75, "formation_energy_eV_per_atom": -0.883, "structure_is_from": "the Materials Project"}, {"formula": "Fe2Pd7", "space_group": "Fmmm", "share_of_atoms": 0.188, "formation_energy_eV_per_atom": -0.157, "structure_is_by_analogy": true}, {"formula": "FePd2", "space_group": "I4/mmm", "share_of_atoms": 0.062, "formation_energy_eV_per_atom": -0.161, "structure_is_from": "Alexandria"}], "energy_above_that_mixture_meV_per_atom": 19}, "structure": {"cell": {"a": 4.056, "c": 16.033}, "sites": [["Y", "1a", 0, 0, 0], ["Y", "2g", 0, 0, 0.2578], ["Fe", "1b", 0, 0, 0.5], ["Pd", "1c", 0.5, 0.5, 0], ["Pd", "1d", 0.5, 0.5, 0.5], ["Pd", "2h", 0.5, 0.5, 0.2581], ["Pd", "4i", 0, 0.5, 0.1291], ["Pd", "4i", 0, 0.5, 0.3885]], "relaxed_in": "r²SCAN", "before_relaxation": {"source": "a calculated one from the Alexandria database", "space_group": "P4/mmm", "cell": {"a": 4.09, "c": 16.189}, "sites": [["Y", "1a", 0, 0, 0], ["Y", "2g", 0, 0, 0.2576], ["Fe", "1b", 0, 0, 0.5], ["Pd", "1c", 0.5, 0.5, 0], ["Pd", "1d", 0.5, 0.5, 0.5], ["Pd", "2h", 0.5, 0.5, 0.2583], ["Pd", "4i", 0, 0.5, 0.1291], ["Pd", "4i", 0, 0.5, 0.3883]]}}, "notes_on_the_results": {"notes": ["The formation energy is relative to hcp Y (ferromagnetic in r²SCAN, unlike the real metal; the moments lower that metal by about 40 meV per Y atom), ferromagnetic bcc Fe and fcc Pd (ferromagnetic in r²SCAN, unlike the real metal; the moments lower that metal by about 10 meV per Pd atom).", "The magnetic order is undecided, since the lowest states are too close to rank with confidence."]}, "run_times": {"relaxation_and_ground_state": ["The learned potential PET-OMat, first guess at the structure, which DFT may not use (16 atoms): 7 s on 4 vCPUs (Intel Xeon).", "r²SCAN single point, 2 runs (16 atoms): 29 s (32 k-points, spin-polarised) and 32 s (196 k-points, light settings) on 4 vCPUs (Intel Xeon).", "r²SCAN single point, 12 runs (spin-polarised): from 14 s (16 atoms, 196 k-points, light settings) to 6.5 min (64 atoms, 64 k-points, light settings) on 16 vCPUs, summing to 15 min.", "r²SCAN relaxation (16 atoms, 243 k-points, spin-polarised, 4 steps): 25 s on 16 vCPUs (Intel Xeon).", "r²SCAN single point with band energies (32 atoms, 512 k-points, bands at 77 k-points, spin-polarised): 2.0 min on 16 vCPUs (AMD EPYC).", "Together these used 4.7 vCPU-hours."]}}